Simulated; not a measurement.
{"formula": "La6Rh4Ag", "space_group": "Cmcm", "property": "electric field gradients and quadrupole couplings", "method": {"name": "r²SCAN", "program": "dft", "known_error": "In our tests on 74 crystals, 83 quadrupole couplings of various elements lay typically 10% from the measured ones, and within 25% four times in five, though small ones can be far off."}, "notes": ["The gradients are for atoms at rest. Vzz is the tensor's principal value of largest size. A coupling is the size of eQVzz/h, for the isotope's tabulated quadrupole moment Q (Stone, IAEA, INDC(NDS)-0833, 2021). A site's number counts its element's sites in the structure's order."], "caution": "Some of these results are doubtful; see the notes after them.", "values": {"sites": {"La1": {"Vzz_1e21_V_per_m2": 2.9, "asymmetry": 0.79, "Vzz_axis": "at 49° to its shortest bond (to Rh)", "isotope": "139La", "quadrupole_coupling_size_MHz": 14.4, "highest_NQR_line_MHz": 2.89}, "La2": {"Vzz_1e21_V_per_m2": 8.25, "asymmetry": 0.62, "Vzz_axis": "along c", "isotope": "139La", "quadrupole_coupling_size_MHz": 41.1, "highest_NQR_line_MHz": 8.45}, "La3": {"Vzz_1e21_V_per_m2": 2.01, "asymmetry": 0.33, "Vzz_axis": "at 76° to its shortest bond (to Rh)", "isotope": "139La", "quadrupole_coupling_size_MHz": 10.0, "highest_NQR_line_MHz": 2.13}, "La4": {"Vzz_1e21_V_per_m2": 8.93, "asymmetry": 0.02, "Vzz_axis": "towards a neighbouring Rh", "isotope": "139La", "quadrupole_coupling_size_MHz": 44.5, "highest_NQR_line_MHz": 9.53}, "Rh1": {"Vzz_1e21_V_per_m2": 2.69, "asymmetry": 0.67}, "Rh2": {"Vzz_1e21_V_per_m2": 4.3, "asymmetry": 0.28}, "Ag": {"Vzz_1e21_V_per_m2": 1.73, "asymmetry": 0.08}}}, "structure": {"cell": {"a": 4.203, "b": 13.851, "c": 21.091}, "sites": [["La", "4a", 0, 0, 0], ["La", "4c", 0, 0.1648, 0.25], ["La", "8f", 0, 0.2678, 0.5847], ["La", "8f", 0, 0.4608, 0.155], ["Rh", "8f", 0, 0.1007, 0.1304], ["Rh", "8f", 0, 0.3634, 0.0451], ["Ag", "4c", 0, 0.8429, 0.25]], "relaxed_in": "r²SCAN", "starting_structure": "a calculated one from the Alexandria database"}, "ground_state": {"method": "r²SCAN", "program": "dft", "energy_above_hull_meV_per_atom": 39, "magnetic_order": "none"}, "notes_on_the_results": {"notes": ["At Rh1, Rh2 and Ag, a coarser mesh of k-points may change the gradient by up to a quarter, or by 0.04 × 10²¹ V/m² where it is small."]}, "run_times": {"this_property": ["r²SCAN single point with electric field gradients, 2 runs (22 atoms): 50 s (160 k-points) and 73 s (300 k-points) on 16 vCPUs (Intel Xeon)."]}}